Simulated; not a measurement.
{"material": "amorphous SiO₂/largely crystalline HfO₂ with an oxide layer of 75% Be and 25% Ce", "family": "dipole layers between amorphous silica and largely crystalline hafnia", "design": {"dopant": "Be", "codopant": "Ce", "share": 25}, "added_cations_1e14_per_cm2": {"Be": 5.44, "Ce": 1.81}, "method": "Learned potentials made this structure. NEP89 quenched the two films, and PET-MAD relaxed them, and then, with every mass set to 25 u, melted the middle of the stack at 5000 K, held it at 3200 K for 4.5 ps, cooled it to 1400 K in 9 ps and then to 100 K, and relaxed it. r²SCAN at 500 eV (PAW, Γ point, dipole correction) then relaxed it for up to 12 steps, towards 0.12 eV/Å. Atoms tagged 0 stayed where the potentials put them, and those tagged 2 moved as one body. The undoped stacks' and crystalline oxides' values were calculated beforehand in the DFT code, with the same PAW files. A threshold shift is the vacuum step of a blank, which is the same stack with a layer of HfO₂, less this stack's.", "check_against_measurements": "This method missed its check: for six elements, differences between mean shifts were 0.32 V off, where 0.25 was allowed and predicting no change gives 0.44. That supports a large change's direction, and not its size. The other quantities are unchecked. No measured shift was compared for Be. No measured shift was compared for Ce.", "limits": "There is no silicon channel, gate metal or fixed charge, and the layer was put at the interface by hand. The potentials have no explicit long-range electrostatics. PET-MAD's energies favour large dipoles more than r²SCAN's do, so it probably exaggerates differences between layers. The slab's free faces can set its gap. The melt's height is fixed by an assumed volume for each oxide, which the added thickness mostly repeats.", "note": "This is one small glass. Its step scatters from glass to glass by 0.6 to 1.2 V, depending on the layer, so only the mean of many is a prediction. A state's shares are as the DFT code divides it among the atoms, and another division would give other shares.", "zero_of_the_shifts": "The blank only adds HfO₂ to HfO₂, which should shift nothing, yet its vacuum step lies 0.26 ± 0.05 V from that of the stack with no layer, for an unknown cause. So the zero of these shifts is unsure by about that much, and those from the blank were mostly more negative than the measured ones. This layer's mean shift is negative from the blank and positive from the stack with no layer, so the calculation doesn't show which way it moves a threshold.", "threshold_shift_of_all_cells_V": {"mean": -0.1, "standard_error": 0.067, "cells": 124, "mean_from_the_stack_with_no_layer": 0.153}, "left_out_of_the_mean_because": "the gap was under 0.2 eV", "r2SCAN": {"vacuum_step_hafnia_less_silica_eV": -3.748, "slab_gap_eV": 0.042, "highest_filled_state_shares": {"Si": 0.05, "O": 0.93, "Hf": 0.0, "Be": 0.01, "Ce": 0.01}, "lowest_empty_state_shares": {"Si": 0.0, "O": 0.03, "Hf": 0.0, "Be": 0.0, "Ce": 0.96}, "threshold_shift_V": 2.352, "largest_force_left_eV_per_angstrom": 0.094, "dopants": {"Be": {"effective_coordination_number": 3.18, "oxygen_bond_angstrom": 1.564, "share_of_its_oxygens_on_Si": 0.63, "share_of_its_oxygens_on_Hf": 0.47}, "Ce": {"effective_coordination_number": 4.59, "oxygen_bond_angstrom": 2.224, "share_of_its_oxygens_on_Si": 0.4, "share_of_its_oxygens_on_Hf": 0.5}}, "Si_O_Si_bridges": 38, "oxygens_on_one_Si": 20, "O_O_bonds": 0}, "structure_from_the_learned_potentials": {"cell_angstrom": [10.5, 10.5, 28.0], "elements": "Si O O Si O O O O O O O O O O Si O O O O Si O Si O Si O O O Si O O Si O Si Si O O O O O Si O O Si Si Si Si Si O O O O O O Si Si O O O Si Si Si Si O O O O O O Si Si O O O O Hf O O Hf Hf O O Hf O O O O O Hf Hf O O Hf Hf O O Hf O O O O O Hf O O O Hf Hf Hf O O Hf O O O Hf O O O O O O O O Hf O Hf Hf Hf Hf O O O O O O O O Hf Hf Hf Hf O O O Be O Be Be Be O Be Be O Ce Ce O O O O O O O", "tags": "100111110011010010000000101011011001100100010100000110010011110011111001221221222221111112221121211121212221121212221122112211212111221212221111111111111111111111", "positions_angstrom": [[6.079, 4.2, 9.236], [6.033, 1.217, 6.295], [3.886, 8.082, 8.611], [4.768, 3.458, 11.942], [1.59, 0.851, 12.077], [9.423, 7.706, 10.414], [10.488, 10.078, 10.36], [7.096, 4.987, 10.247], [4.447, 2.524, 8.022], [1.002, 2.716, 5.258], [0.692, 3.244, 11.765], [8.32, 5.823, 12.318], [8.086, 0.843, 7.981], [1.457, 7.684, 9.736], [3.244, 1.565, 8.551], [6.092, 9.52, 7.827], [0.592, 6.323, 11.93], [9.304, 9.105, 8.03], [6.905, 5.936, 6.024], [1.547, 9.244, 5.862], [5.449, 5.414, 8.274], [9.769, 4.477, 8.491], [0.288, 3.91, 7.391], [2.596, 6.413, 5.985], [6.899, 10.216, 12.445], [10.462, 9.365, 5.583], [7.888, 9.758, 10.163], [6.982, 0.121, 6.997], [8.083, 5.844, 14.998], [5.074, 3.451, 10.355], [2.14, 1.703, 5.873], [8.449, 8.239, 13.299], [6.65, 5.234, 15.481], [4.805, 9.402, 8.798], [7.857, 9.764, 5.929], [9.205, 3.159, 9.174], [5.826, 6.677, 15.357], [8.753, 5.523, 7.801], [1.642, 5.239, 5.387], [2.0, 2.317, 11.455], [5.622, 3.816, 6.122], [9.032, 7.354, 5.966], [8.516, 5.862, 6.237], [8.273, 9.897, 13.263], [4.952, 2.414, 6.471], [0.44, 10.202, 11.948], [9.152, 8.893, 6.394], [4.192, 6.049, 5.966], [2.104, 0.169, 5.321], [2.278, 7.878, 5.28], [9.487, 4.816, 5.376], [2.603, 1.981, 9.981], [0.864, 8.821, 12.617], [5.515, 5.344, 6.638], [2.284, 7.912, 8.362], [7.873, 3.398, 12.431], [2.138, 6.531, 7.54], [2.01, 1.713, 7.509], [9.302, 9.222, 9.634], [2.398, 0.807, 15.531], [0.297, 6.746, 10.388], [7.179, 4.78, 11.825], [3.814, 0.082, 8.389], [1.738, 9.137, 7.465], [0.075, 5.394, 9.586], [9.548, 0.202, 12.742], [6.63, 0.911, 16.752], [3.185, 3.232, 12.158], [6.64, 9.289, 11.073], [0.465, 4.179, 5.8], [3.65, 2.209, 5.524], [5.246, 9.628, 10.35], [7.418, 10.154, 22.675], [2.17, 3.143, 22.693], [7.825, 8.324, 18.655], [2.17, 10.148, 22.681], [4.613, 6.64, 22.742], [2.3, 8.552, 18.637], [6.042, 3.144, 21.201], [9.857, 3.147, 22.739], [7.417, 3.151, 22.669], [0.797, 10.149, 21.209], [9.859, 6.65, 22.733], [7.979, 9.977, 14.881], [0.403, 6.554, 14.402], [6.554, 8.524, 16.972], [4.448, 1.836, 17.346], [5.181, 2.09, 15.142], [7.982, 4.784, 18.648], [2.17, 6.65, 22.691], [4.614, 3.138, 22.737], [0.799, 3.15, 21.218], [7.662, 7.901, 15.225], [1.064, 3.072, 19.001], [10.183, 4.898, 20.923], [5.017, 10.143, 17.446], [2.206, 8.396, 20.729], [1.022, 10.212, 18.839], [6.332, 10.172, 19.088], [3.733, 10.371, 15.882], [7.454, 8.398, 20.724], [5.228, 6.718, 17.392], [10.181, 8.4, 20.918], [3.189, 1.957, 14.71], [2.209, 4.901, 20.736], [8.712, 8.399, 22.306], [3.462, 1.391, 22.314], [7.752, 1.266, 18.502], [1.179, 8.368, 17.005], [7.456, 4.906, 20.72], [2.608, 1.568, 18.683], [4.613, 10.141, 22.74], [9.125, 8.284, 16.55], [9.859, 10.149, 22.732], [8.709, 1.398, 22.303], [7.453, 1.399, 20.717], [4.002, 8.242, 17.621], [6.24, 6.805, 19.105], [10.182, 1.402, 20.919], [4.926, 1.392, 20.918], [8.903, 2.922, 18.61], [8.852, 6.649, 18.778], [4.931, 4.895, 20.926], [3.462, 8.39, 22.315], [6.354, 3.07, 18.987], [2.342, 4.777, 18.645], [8.709, 4.898, 22.306], [10.447, 10.013, 16.968], [6.044, 10.144, 21.207], [3.572, 10.297, 18.866], [7.165, 1.781, 14.527], [6.717, 5.145, 17.129], [2.206, 1.403, 20.729], [4.93, 8.392, 20.924], [3.653, 3.224, 19.164], [7.419, 6.65, 22.685], [8.896, 10.046, 18.544], [0.8, 6.649, 21.214], [6.048, 6.645, 21.212], [3.465, 4.892, 22.319], [10.389, 3.066, 16.957], [1.465, 6.637, 19.01], [1.061, 10.427, 15.277], [1.356, 4.6, 16.904], [0.686, 7.395, 13.067], [10.264, 3.447, 14.951], [7.84, 0.914, 15.629], [8.104, 2.28, 8.535], [8.133, 7.31, 11.925], [3.901, 5.381, 17.645], [4.946, 2.896, 18.389], [7.0, 2.344, 13.126], [5.717, 3.968, 15.173], [10.104, 4.408, 13.117], [0.137, 6.413, 16.465], [6.767, 7.754, 11.44], [9.329, 4.769, 17.115], [6.837, 3.119, 8.392], [1.648, 1.602, 16.881], [9.201, 1.25, 16.625], [5.637, 4.794, 12.444], [5.429, 2.299, 12.935]]}, "structure_after_r2SCAN": {"cell_angstrom": [10.5, 10.5, 28.0], "elements": "Si O O Si O O O O O O O O O O Si O O O O Si O Si O Si O O O Si O O Si O Si Si O O O O O Si O O Si Si Si Si Si O O O O O O Si Si O O O Si Si Si Si O O O O O O Si Si O O O O Hf O O Hf Hf O O Hf O O O O O Hf Hf O O Hf Hf O O Hf O O O O O Hf O O O Hf Hf Hf O O Hf O O O Hf O O O O O O O O Hf O Hf Hf Hf Hf O O O O O O O O Hf Hf Hf Hf O O O Be O Be Be Be O Be Be O Ce Ce O O O O O O O", "tags": "100111110011010010000000101011011001100100010100000110010011110011111001221221222221111112221121211121212221121212221122112211212111221212221111111111111111111111", "positions_angstrom": [[6.146, 4.236, 9.204], [6.033, 1.217, 6.295], [3.886, 8.082, 8.611], [4.938, 3.524, 11.927], [1.664, 0.994, 12.058], [9.451, 7.797, 10.428], [10.571, 10.164, 10.28], [7.19, 5.059, 10.164], [4.447, 2.524, 8.022], [1.002, 2.716, 5.258], [0.866, 3.423, 11.71], [8.452, 5.961, 12.199], [8.086, 0.843, 7.981], [1.455, 7.717, 9.728], [3.244, 1.565, 8.551], [6.092, 9.52, 7.827], [0.662, 6.44, 11.912], [9.304, 9.105, 8.03], [6.905, 5.936, 6.024], [1.547, 9.244, 5.862], [5.449, 5.414, 8.274], [9.769, 4.477, 8.491], [0.288, 3.91, 7.391], [2.596, 6.413, 5.985], [6.944, 10.248, 12.454], [10.462, 9.365, 5.583], [7.954, 9.866, 10.195], [6.982, 0.121, 6.997], [8.584, 5.868, 14.861], [5.197, 3.48, 10.345], [2.14, 1.703, 5.873], [8.67, 8.365, 13.144], [7.148, 5.326, 15.396], [4.805, 9.402, 8.798], [7.857, 9.764, 5.929], [9.217, 3.152, 9.185], [6.355, 6.788, 15.265], [8.753, 5.523, 7.801], [1.642, 5.239, 5.387], [2.137, 2.434, 11.442], [5.622, 3.816, 6.122], [9.032, 7.354, 5.966], [8.516, 5.862, 6.237], [8.394, 10.016, 13.152], [4.952, 2.414, 6.471], [0.531, 10.344, 11.856], [9.152, 8.893, 6.394], [4.192, 6.049, 5.966], [2.104, 0.169, 5.321], [2.278, 7.878, 5.28], [9.487, 4.816, 5.376], [2.676, 2.059, 9.975], [0.982, 8.988, 12.55], [5.515, 5.344, 6.638], [2.284, 7.912, 8.362], [8.079, 3.562, 12.347], [2.138, 6.531, 7.54], [2.01, 1.713, 7.509], [9.342, 9.325, 9.608], [2.887, 0.966, 15.434], [0.3, 6.793, 10.364], [7.312, 4.912, 11.739], [3.814, 0.082, 8.389], [1.738, 9.137, 7.465], [0.024, 5.419, 9.621], [9.628, 0.369, 12.606], [7.136, 1.065, 16.664], [3.361, 3.267, 12.168], [6.68, 9.348, 11.055], [0.465, 4.179, 5.8], [3.65, 2.209, 5.524], [5.274, 9.659, 10.345], [8.024, 10.32, 22.576], [2.776, 3.309, 22.593], [8.388, 8.481, 18.533], [2.776, 10.314, 22.581], [5.219, 6.806, 22.642], [2.857, 8.724, 18.54], [6.648, 3.31, 21.102], [10.463, 3.313, 22.639], [8.023, 3.317, 22.569], [1.403, 10.315, 21.109], [10.465, 6.817, 22.633], [8.294, 10.049, 14.799], [0.671, 6.835, 14.376], [7.097, 8.647, 16.874], [4.964, 2.001, 17.29], [5.593, 2.18, 15.07], [8.548, 4.934, 18.534], [2.775, 6.817, 22.592], [5.219, 3.304, 22.637], [1.405, 3.316, 21.118], [8.206, 7.98, 15.113], [1.642, 3.231, 18.936], [10.788, 5.064, 20.824], [5.567, 10.284, 17.35], [2.812, 8.562, 20.63], [1.585, 10.366, 18.793], [6.889, 10.33, 18.984], [4.3, 10.605, 15.749], [8.06, 8.564, 20.624], [5.781, 6.886, 17.292], [10.786, 8.566, 20.818], [3.597, 2.192, 14.675], [2.815, 5.067, 20.636], [9.318, 8.565, 22.206], [4.068, 1.557, 22.215], [8.308, 1.415, 18.37], [1.728, 8.56, 16.926], [8.062, 5.072, 20.62], [3.171, 1.736, 18.591], [5.218, 10.307, 22.64], [9.666, 8.46, 16.445], [10.465, 10.315, 22.632], [9.315, 1.564, 22.204], [8.058, 1.565, 20.618], [4.541, 8.412, 17.49], [6.802, 6.977, 19.009], [10.787, 1.568, 20.82], [5.532, 1.558, 20.818], [9.459, 3.056, 18.483], [9.414, 6.814, 18.662], [5.537, 5.061, 20.827], [4.067, 8.556, 22.215], [6.912, 3.223, 18.89], [2.89, 4.931, 18.54], [9.315, 5.064, 22.207], [10.982, 10.174, 16.873], [6.649, 10.31, 21.107], [4.125, 10.453, 18.759], [7.554, 1.831, 14.364], [7.259, 5.302, 17.046], [2.812, 1.569, 20.63], [5.535, 8.558, 20.824], [4.216, 3.409, 19.084], [8.025, 6.816, 22.586], [9.459, 10.208, 18.463], [1.406, 6.815, 21.115], [6.654, 6.811, 21.112], [4.07, 5.058, 22.22], [10.906, 3.22, 16.802], [2.029, 6.797, 18.912], [1.576, 10.569, 15.159], [1.904, 4.718, 16.799], [0.849, 7.568, 12.983], [10.681, 3.586, 14.872], [8.276, 1.019, 15.493], [8.128, 2.274, 8.51], [8.3, 7.436, 11.718], [4.439, 5.569, 17.554], [5.496, 3.074, 18.301], [7.272, 2.465, 13.018], [6.235, 4.048, 15.128], [10.232, 4.563, 13.029], [0.696, 6.587, 16.413], [6.861, 7.813, 11.378], [9.884, 4.933, 17.037], [6.89, 3.148, 8.356], [2.125, 1.687, 16.824], [9.677, 1.358, 16.484], [5.786, 4.883, 12.393], [5.697, 2.402, 12.898]]}, "run_times": ["melt and quench of 2 cells with the learned potential PET-MAD, 64 runs (162 atoms): 1,854 to 4,591 s each on 4 vCPUs (AMD EPYC, Intel Xeon).", "r²SCAN relaxation, 128 runs (162 atoms): 320 to 6,192 s each on 16 vCPUs (AMD EPYC, Intel Xeon).", "HSE06 single point, 4 runs (162 atoms): 455 to 1,738 s each on 16 vCPUs (AMD EPYC, Intel Xeon)."]}